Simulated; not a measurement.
{"formula": "MgAg4Al", "space_group": "Amm2", "property": "electric field gradients and quadrupole couplings", "method": {"name": "r²SCAN", "program": "dft", "known_error": "In our tests on 74 crystals, 83 quadrupole couplings of various elements lay typically 10% from the measured ones, and within 25% four times in five, though small ones can be far off."}, "notes": ["The gradients are for atoms at rest. Vzz is the tensor's principal value of largest size. A coupling is the size of eQVzz/h, for the isotope's tabulated quadrupole moment Q (Stone, IAEA, INDC(NDS)-0833, 2021). A site's number counts its element's sites in the structure's order."], "caution": "Some of these results are doubtful; see the notes after them.", "values": {"sites": {"Mg": {"Vzz_1e21_V_per_m2": -0.27, "asymmetry": 0.25, "isotope": "25Mg", "quadrupole_coupling_size_MHz": 1.29, "highest_NQR_line_MHz": 0.383}, "Ag1": {"Vzz_1e21_V_per_m2": 3.24, "asymmetry": 0.81}, "Ag2": {"Vzz_1e21_V_per_m2": 1.37, "asymmetry": 0.4}, "Ag3": {"Vzz_1e21_V_per_m2": -2.06, "asymmetry": 0.91}, "Ag4": {"Vzz_1e21_V_per_m2": 3.06, "asymmetry": 0.56}, "Al": {"Vzz_1e21_V_per_m2": 0.36, "asymmetry": 0.32, "Vzz_axis": "along b", "isotope": "27Al", "quadrupole_coupling_size_MHz": 1.27, "highest_NQR_line_MHz": 0.374}}}, "structure": {"cell": {"a": 4.168, "b": 3.919, "c": 12.501}, "sites": [["Mg", "2a", 0, 0, 0], ["Ag", "2a", 0, 0, 0.3314], ["Ag", "2a", 0, 0, 0.6643], ["Ag", "2b", 0.5, 0, 0.1649], ["Ag", "2b", 0.5, 0, 0.4887], ["Al", "2b", 0.5, 0, 0.822]], "relaxed_in": "r²SCAN", "starting_structure": "a calculated one from the Alexandria database"}, "ground_state": {"method": "r²SCAN", "program": "dft", "energy_above_hull_meV_per_atom": 23, "magnetic_order": "none"}, "notes_on_the_results": {"notes": ["At Al, a coarser mesh of k-points changes the gradient by 6%.", "By Löwdin's projections, Al's p orbital along the axis of Vzz holds 0.88 electrons, and the two across it 0.99 each on average. These counts move charge from anions to cations, so they compare only between sites with like neighbours, and to about 0.03 electron. In our tests an imbalance of under 0.2 electron followed the gradient poorly.", "At Mg, Ag1, Ag2, Ag3 and Ag4, a coarser mesh of k-points may change the gradient by up to a quarter, or by 0.04 × 10²¹ V/m² where it is small.", "Where the asymmetry is near 1, Vzz's sign and axis say little.", "The remaining notes are on the crystal's structure and ground state.", "The crystal's relaxation moved far from the starting structure."]}, "run_times": {"this_property": ["r²SCAN single point with electric field gradients (6 atoms, 3,822 k-points): 26 s on 16 vCPUs (AMD EPYC).", "r²SCAN single point with electric field gradients (6 atoms, 1,920 k-points): 44 s on 4 vCPUs (AMD EPYC).", "r²SCAN single point (6 atoms, 900 k-points): 35 s on 4 vCPUs (AMD EPYC).", "Together these used 12 vCPU-minutes."]}}